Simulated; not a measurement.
{"formula": "Ba2Ga6O11", "space_group": "Pnnm", "property": "orbital make-up of the electronic states", "method": {"name": "r²SCAN, with Löwdin's projections of the states", "program": "our DFT code", "known_error": "In our tests on 61 crystals, our DFT code and VASP agreed within 0.05 eV on a centre and 1 point on a share nine times in ten, but another choice of orbitals often changes a share by 10 to 60% of itself, and typically moves a centre by 0.1 eV, or by 0.3 for an early metal's d and 0.7 for a metal's p."}, "notes": ["Our DFT code projects the states on free atoms' orbitals, made orthogonal by Löwdin's method, and our own script averages over energy, so counts and shares are approximate.", "A shell's centre is the mean energy of the middle 80% of its filled states, over all its element's atoms, and its marks are the means around their 10% and 90% points. Its count includes its share of the bonds, so a formally empty shell has one too.", "What a shell has below the lowest energy that is counted, as in the 2s bands of N, O and F, is left out, so its count can be short.", "Energies are from the valence-band top, and states are counted down to −12 eV, or −17 for Ba 5p and Ga 4s. A shell may have gaps between its marks, so its centre is a mean and needn't be a level. Weight in a distant band can pull a mark far out, and the centre too.", "The shares of the highest filled and the lowest empty state are means over any states that are degenerate with them. Those within 0.3 eV can differ, since a flatter band nearby can outweigh that state.", "The empty d shell of Ba is projected on for the shares, and not for the counts.", "The d shell of Ba is wide enough to take in part of the neighbours' states, so its weight in the filled states can be too high.", "These states are calculated without spin–orbit coupling, which would split Ba 5p.", "The remaining notes are on the crystal's structure and ground state.", "The gap in r²SCAN is typically 20 to 30% too narrow, by our tests."], "caution": "Some of these results are doubtful; see the notes after them.", "values": {"filled_shells": {"Ba 5p": {"electrons_per_atom": 5.9, "centre_eV": -10.42, "lower_mark_eV": -10.6, "upper_mark_eV": -9.5}, "Ga 4s": {"electrons_per_atom": 0.5, "centre_eV": -5.43, "lower_mark_eV": -6.9, "upper_mark_eV": -3.4}, "Ga 4p": {"electrons_per_atom": 0.8, "centre_eV": -3.18, "lower_mark_eV": -5.4, "upper_mark_eV": -1.5}, "O 2p": {"electrons_per_atom": 5.0, "centre_eV": -2.0, "lower_mark_eV": -5.0, "upper_mark_eV": -0.5}}, "shares_within_0.3_eV_of_the_valence_band_top_percent": {"O 2p": 94, "Ba 5d": 1, "Ga 4p": 1, "the rest": 4}, "shares_within_0.3_eV_of_the_conduction_band_bottom_percent": {"Ga 4s": 27, "O 2p": 9, "Ga 4p": 2, "Ba 5d": 1, "the rest": 61}, "shares_of_the_highest_filled_state_percent": {"O 2p": 96, "Ba 5d": 1, "the rest": 3}, "shares_of_the_lowest_empty_state_percent": {"Ga 4s": 27, "O 2p": 6, "Ba 5d": 1, "the rest": 65}}, "structure": {"cell": {"a": 5.096, "b": 22.998, "c": 8.805}, "sites": [["Ba", "4g", 0.0335, 0.155, 0], ["Ba", "4g", 0.3936, 0.6402, 0], ["Ga", "2a", 0, 0, 0], ["Ga", "2c", 0, 0.5, 0], ["Ga", "4e", 0, 0, 0.3328], ["Ga", "8h", 0.0103, 0.4272, 0.3207], ["Ga", "8h", 0.1137, 0.2868, 0.2058], ["O", "4g", 0.0605, 0.2989, 0], ["O", "4g", 0.3275, 0.0546, 0], ["O", "4g", 0.3279, 0.456, 0], ["O", "8h", 0.0063, 0.6529, 0.3208], ["O", "8h", 0.0278, 0.7835, 0.2632], ["O", "8h", 0.1442, 0.951, 0.1633], ["O", "8h", 0.1777, 0.548, 0.1576]], "relaxed_in": "r²SCAN", "starting_structure": "a calculated one from the Materials Project"}, "ground_state": {"method": "r²SCAN", "program": "our DFT code", "energy_above_hull_meV_per_atom": 0, "magnetic_order": "none"}, "notes_on_the_results": {"notes": ["The highest energy at which Ba 5p holds most of the states is −10.13 eV, and the next band begins 3.45 eV above that.", "The rest of the states lies in shells that aren't named, such as most elements' outer s, or in no orbital, as between the atoms. At the conduction-band bottom it is so large that the named shells are a poor description. Most metals' empty p shells aren't projected on, so their neighbours' counts and shares take in part of that weight."]}, "run_times": {"this_property": ["Our DFT code, r²SCAN single point with density of states, 2 runs (76 atoms, 45 k-points, 231-point k-mesh for the density of states): 5.9 to 6.2 min each on 16 vCPUs (AMD EPYC).", "Of these, the runs added for the analysis of the shells (methods run: r²SCAN) used 94 vCPU-minutes.", "Of these, the runs added for the analysis of the band edges (methods run: r²SCAN) used 1.7 vCPU-hours.", "A calculation may also rest on runs that weren't added for it."]}}